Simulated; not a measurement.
{"formula": "TiSn2O4", "space_group": "P4_2/mbc", "property": "Seebeck coefficient against doping and temperature", "of": {"carriers": "holes"}, "method": {"name": "Boltzmann equation at a constant relaxation time, on HSE06's bands with spin–orbit coupling, as our own script fitted them to its levels and r²SCAN's", "program": "The DFT code and BoltzTraP2 26.3.1"}, "notes": ["BoltzTraP2 interpolated the bands from 96 k-points that symmetry leaves distinct, and misses further points near the edges by about 1 meV.", "Each mass is that of one parabolic band with as many holes and the same conductivity or Seebeck coefficient.", "The values without an axis are for grains of all orientations side by side.", "While one sign of carrier conducts, the coefficient depends on how the relaxation time changes with energy, and not on its length. The second set of values has scattering in proportion to the density of states, which in doped crystals missed measurements by more, nearly always falling short, and sometimes had the wrong sign.", "The highest power factor is sought among the dopings of 10¹⁷ to 10²¹ per cm³ that give the coefficient the carriers' own sign, and leave the Fermi level within 0.5 eV of the gap.", "Doping only moves the Fermi level in the static crystal's bands, which is crude at 10²¹ per cm³. Phonon drag and polarons are left out, and whether the crystal can be so doped or so heated isn't calculated.", "The remaining notes are on the crystal's structure and ground state.", "The gap in r²SCAN is typically 20 to 30% too narrow, by our tests."], "caution": "Some of these results are doubtful; see the notes after them.", "values": {"seebeck_coefficient_microvolt_per_K": null}, "structure": {"cell": {"a": 8.535, "c": 5.922}, "sites": [["Ti", "4d", 0, 0.5, 0.25], ["Sn", "8h", 0.148, 0.1633, 0], ["O", "8g", 0.3366, 0.8366, 0.25], ["O", "8h", 0.0979, 0.6191, 0]], "relaxed_in": "r²SCAN", "starting_structure": "a calculated one from the Materials Project"}, "ground_state": {"method": "r²SCAN", "program": "dft", "energy_above_hull_meV_per_atom": 23, "magnetic_order": "none"}, "notes_on_the_results": {"notes": ["The fit to HSE06's levels misses by more than our check allows. So the figures are only a guide, and aren't counted as this crystal's values.", "The bands are r²SCAN's, corrected by a fit to HSE06's own levels at 59 k-points. Near the edges the fit misses a point that is left out of it by about 30 meV, on average.", "The bands have a gap of 1.95 eV, against a gap of 1.22 eV in r²SCAN with spin–orbit coupling.", "Within 0.3 eV of their top, the valence bands have maxima at a point near k = (0.29, 0, 0) (4 valleys) and at Γ (one valley, 0.05 eV lower). Here k is in the reciprocal axes of the conventional cell. Near the conduction band's bottom the fit misses one of HSE06's own levels by 131 meV. Valleys with a barrier of under 15 meV between them count as one.", "The undoped values hang on the gap, and the coefficient above all on the assumption that electrons and holes have the same relaxation time. At 900 K they hold only for a perfect crystal, since a real one's defects can outnumber so few carriers. At 900 K the coefficient can be tens of μV/K off, since the sums count no state over 18 kT from the Fermi level. At 300 and 600 K the gap is too wide for the sums to give them."], "on_the_method": {"known_error": "In our only tests with gaps over 1 eV in r²SCAN, on three oxides and TiCoSb, whose gaps reach 2.2 eV, it fell short of all 14 measured coefficients, typically by a third."}}, "run_times": {"this_property": ["r²SCAN+SOC single point with band energies, 5 runs (28 atoms, 24 k-points): from 18 s (bands at 5 k-points) to 68 s (bands at 48 k-points) on 16 vCPUs (AMD EPYC), summing to 3.5 min.", "Gaussian-process model of a hybrid's correction to the bands, 5 runs: 1 to 3 s each on 4 vCPUs (AMD EPYC), summing to 11 s.", "HSE06+SOC single point with band energies, 9 runs (28 atoms, 8 k-points, bands at 6 k-points, light settings): 1.9 to 3.7 min each on 32 vCPUs (AMD EPYC), summing to 21 min.", "BoltzTraP2, band interpolation and Boltzmann transport (28 atoms, 18 bands, 96 irreducible k-points): 4 s on 4 vCPUs (AMD EPYC).", "BoltzTraP2, band interpolation and search for valleys (28 atoms, 18 bands, 96 irreducible k-points): 3 s on 4 vCPUs (AMD EPYC).", "Together these used 12 vCPU-hours."]}}